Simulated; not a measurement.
{"formula": "SrBiSb2", "space_group": "P4/mmm", "property": "Bader charges", "method": {"name": "r²SCAN+rVV10, with Bader's analysis of the density", "program": "our DFT code", "known_error": "In our tests on over 100 crystals, our DFT code's and VASP's mean charges of an element differed by 0.01 e in the median, and by about 0.3 e at most, in perchlorates, where our DFT code's match a calculation with all the electrons."}, "notes": ["A Bader charge is not an oxidation state: in a salt it's usually smaller, and in an alloy it also counts how the atoms share the space.", "Our own script averages the atoms' charges, and gives any maximum of the density on a bond between two like atoms of a non-metal or metalloid to those atoms.", "Electrons between the atoms, as in an electride, count as an atom's unless the density has a maximum there.", "The values leave out spin–orbit coupling."], "values": {"mean_charges_e": {"Sr": 1.35, "Bi": -0.16, "Sb": -0.6}, "mean_basin_volumes_Å3": {"Sr": 19.0, "Bi": 32.1, "Sb": 33.9}}, "structure": {"cell": {"a": 5.056, "c": 4.648}, "sites": [["Sr", "1a", 0, 0, 0], ["Bi", "1c", 0.5, 0.5, 0], ["Sb", "2e", 0, 0.5, 0.5]], "relaxed_in": "r²SCAN+rVV10", "starting_structure": "a calculated one from the Alexandria database"}, "ground_state": {"method": "r²SCAN+rVV10", "program": "our DFT code", "energy_above_hull_meV_per_atom": 129, "magnetic_order": "none"}, "run_times": {"this_property": ["Our DFT code, r²SCAN+rVV10 single point with Bader charges (4 atoms, 1,764 k-points): 13 s on 4 vCPUs (AMD EPYC)."]}}